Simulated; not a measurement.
{"formula": "BaIrAuSb2", "space_group": "P4/nmm", "property": "Bader charges", "method": {"name": "r²SCAN+rVV10, with Bader's analysis of the density", "program": "our DFT code", "known_error": "In our tests on over 100 crystals, our DFT code's and VASP's mean charges of an element differed by 0.01 e in the median, and by about 0.3 e at most, in perchlorates, where our DFT code's match a calculation with all the electrons."}, "notes": ["Sites are numbered by element in the order of the structure's list, and are given only where an element's atoms differ by 0.05 e or more.", "A Bader charge is not an oxidation state: in a salt it's usually smaller, and in an alloy it also counts how the atoms share the space.", "Our own script averages the atoms' charges, and gives any maximum of the density on a bond between two like atoms of a non-metal or metalloid to those atoms.", "Electrons between the atoms, as in an electride, count as an atom's unless the density has a maximum there.", "The values leave out spin–orbit coupling."], "values": {"mean_charges_e": {"Ba": 1.29, "Ir": -1.11, "Au": -0.61, "Sb": 0.22}, "charges_of_unlike_sites_e": {"Sb1": 0.35, "Sb2": 0.08}, "mean_basin_volumes_Å3": {"Ba": 25.0, "Ir": 24.9, "Au": 24.8, "Sb": 23.5}}, "structure": {"origin_choice": 2, "cell": {"a": 4.786, "c": 10.625}, "sites": [["Ba", "2c", 0.25, 0.25, 0.2475], ["Ir", "2c", 0.25, 0.25, 0.6087], ["Au", "2a", 0.75, 0.25, 0], ["Sb", "2b", 0.75, 0.25, 0.5], ["Sb", "2c", 0.25, 0.25, 0.8545]], "relaxed_in": "r²SCAN+rVV10", "starting_structure": "a calculated one from the Open Quantum Materials Database"}, "ground_state": {"method": "r²SCAN+rVV10", "program": "our DFT code", "energy_above_hull_meV_per_atom": 63, "magnetic_order": "none"}, "notes_on_the_results": {"notes": ["The remaining notes are on the crystal's structure and ground state.", "The crystal's relaxation began in space group P2_1/m with 10 atoms in the primitive cell, and ended within 0.03 Å of the higher symmetry of space group P4/nmm."]}, "run_times": {"this_property": ["Our DFT code, r²SCAN+rVV10 single point with Bader charges (10 atoms, 384 k-points): 20 s on 16 vCPUs (AMD EPYC)."]}}